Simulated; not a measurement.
{"formula": "Mn5FeGe3", "space_group": "P6_3/mcm", "property": "altermagnetism and spin splitting", "method": {"name": "r²SCAN", "program": "dft", "known_error": "Its classing of a given order agreed with a second analysis for all 137 antiferromagnets in our tests, so it is as sure as the calculated order and structure."}, "notes": ["The remaining notes are on the crystal's structure and ground state.", "r²SCAN puts the magnetic metals Cr, Fe and Co too low in energy beside many of their compounds, so one that has been made can seem unstable, most of all where that element is among its competing phases.", "r²SCAN can give a metal moments that are too large, or that the real one lacks, and can choose the wrong order.", "r²SCAN's large moments on Mn made several metals' volumes over 5% too large in our tests."], "caution": "The crystal's structure or ground state is in some doubt; see the notes after the results.", "values": {"is_altermagnet": false, "largest_spin_moment_within_a_sphere_μB": 3.51, "best_other_order_less_best_altermagnet_meV_per_magnetic_atom": -121}, "structure": {"cell": {"a": 7.381, "c": 5.276}, "sites": [["Mn", "4d", "1/3", "2/3", 0], ["Mn", "6g", 0.3006, 0, 0.25], ["Fe", "2b", 0, 0, 0], ["Ge", "6g", 0.642, 0, 0.25]], "relaxed_in": "r²SCAN", "starting_structure": "a calculated one from the Alexandria database"}, "ground_state": {"method": "r²SCAN", "program": "dft", "energy_above_hull_meV_per_atom": 69, "magnetic_order": "antiferromagnetic", "kind_of_order_is_decided_in_this_method": false}, "notes_on_the_results": {"notes": ["In the calculated order, spins are parallel out to 2.64 Å, and opposed in 1/3 of the Mn1–Mn2 pairs at 2.91 Å and in none of the Mn2–Mn2 pairs at 3.45 Å. An element's sites are numbered as they come in the structure. The real crystal's pattern can be another.", "It isn't an altermagnet, since a translation takes one spin's atoms to the other's, which makes the two spins' bands the same at every k-point. Of the orders that were searched, the best altermagnet lies 121 meV per Mn or Fe atom higher. That compares the best order of each sort on the structure and k-points of the search's rougher runs, and so leaves out what each gains by relaxing.", "The remaining notes are on the crystal's structure and ground state.", "The magnetic order is undecided, since the lowest states are too close to rank with confidence.", "In its magnetic order, a distortion strains the crystal by up to 0.5% and shifts atoms by up to 0.04 Å, which is averaged out in the structure that is given."]}}